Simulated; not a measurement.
{"title": "The binding of Zn–H pairs in Cu", "host": {"structure": "face-centred cubic", "space_group": "Fm-3m (225)", "sites_in_the_supercell": 108, "its_shortest_side_Å": 10.7}, "method": "Plane-wave PAW DFT in VASP 6.6.1, at 0 K and with no zero-point energy, in one periodic supercell of the ideal crystal. The learned potential PET-MAD proposed starts, and r²SCAN relaxed them. PBEsol and RPBE are single points on those structures, scaled to each one's own volume, and might themselves prefer others. All three share r²SCAN's corrections for a denser k-mesh and for elastic images. Relaxations were at a fixed lattice, at 420 eV on a 2×2×2 shifted mesh. The pairs' began shaken, and any symmetry that they nearly ended with was then made exact. The guests' values are from final single points at 500 eV, on a 4×4×4 shifted mesh, with Gaussian smearing of 0.2 eV extrapolated to none. The denser mesh is 6×6×6 shifted, with r²SCAN's density held, so VASP warns of its stress and forces, which aren't used. The potential relaxed 33 placings of the pair, and r²SCAN 4 of those: the nearest few, and the potential's lowest. So a lower form, or a bound one further apart, can have been missed. Of the forms that the potential's lowest led to, 1 lay over 0.12 eV above r²SCAN's lowest at the relaxations' settings, and went no further. Sites are compared without the correction for images, with a replaced atom going to the bulk. No run with a guest had spin.", "definitions": "A binding energy is the total energy of the two lone guests' cells, less that of the pair's cell and the perfect one, so it's positive where they attract. It's corrected for each cell's elastic energy with its periodic images, by point dipoles in an anisotropic continuum, from r²SCAN's stresses and stiffness in all three methods. Each guest is on the site that r²SCAN found lowest for it alone, of those listed as tried, and may shift in a pair. Only the lowest place of each sort is given, and another, such as a second kind of void, can lie within 0.03 eV. The host lacks only the atoms that the guests replace. No further vacancy, antisite or third guest takes part, and nothing precipitates, though any of those may lie far lower. Spins are collinear, with no spin–orbit coupling. A relaxation volume is that by which the free crystal would swell, and a moment is that in the atom's own sphere. A guest's neighbours are the host's atoms up to 0.35 Å beyond its nearest. A lone guest's offset of under 0.1 Å from its site may only be left from a shaken start.", "lab_check": "Pairs of a substitutional and an interstitial guest missed our mark against measurements. For O with Ti, V and Ta in Nb, r²SCAN binds too weakly by 0.19, 0.14 and 0.24 eV (27, 25 and 80%), so its mean error is 37% of their mean binding, where the mark was 30%. The signs and the order are right. Those measurements (Lauf and Altstetter, Acta Metall. 27, 1979) rest on a model of trapping in alloys of a few per cent. No other host, and no interstitial but O, was checked.", "known_errors": "The cell's size is probably the largest error. Going from 108 to 256 atoms moved r²SCAN's binding energy of the closest pair by 0.004 eV (2%) for Al–Al in Cu and 0.005 (10%) for Cu–Cu in Al, but by 0.08 (48%) for Ti–O in Al, whose greatest fell by 0.06 (60%). So one of under about 0.1 eV may be the cell's, even where the methods agree. Relaxing at the coarser settings can leave 0.02 eV, which is 20% of a weak binding of 0.1 eV. In five cases, denser meshes moved r²SCAN's by up to 0.024 eV (at most 14% of a case's largest), and the other two methods', with the shared correction, by up to 0.04 (at most 42%). In two, a higher cutoff with harder datasets moved them by up to 0.008 eV (5%). Those tests moved a lone guest's relaxation volume by up to 1.3 Å³ (20%). A harder search with the same potential, from another seed, found no lower pair in 6 of 6 cases. All these tests were in Al or Cu, but for one of the self-consistent mesh in Mo. Halving the smearing moves a binding energy by 0.005 eV on average (5% of a weak one), and by up to 0.025. No second code has repeated these values.", "host's_volume_per_atom_Å³": {"r²SCAN": 11.39, "PBEsol": 11.31, "RPBE": 12.41}, "lone_guests_in_r²SCAN": {"Zn": {"site": "in place of Cu", "neighbours_Å": "12 Cu at 2.54", "off_its_site_Å": 0.0, "Bader_charge": 0.28, "relaxation_volume_Å³": 2.0, "principal_elastic_dipoles_eV": [2.1, 2.1, 2.1]}, "H": {"site": "between the sites", "other_sites_tried_eV_above_it": {"off-centre in a vacancy of Cu": 0.87}, "neighbours_Å": "6 Cu at 1.83", "Bader_charge": -0.28, "relaxation_volume_Å³": 2.7, "principal_elastic_dipoles_eV": [2.7, 2.7, 2.7]}}, "pairs": [{"distance_Å": 2.03, "binding_energy_eV": {"r²SCAN": -0.136, "PBEsol": -0.136, "RPBE": -0.117}, "of_which_the_corrections_eV": {"for_images": 0.003, "to_the_densest_mesh": 0.011}, "r²SCAN": {"shared_neighbours": 4, "change_in_relaxation_volume_Å³": 0.1, "host's_largest_move_Å": 0.08, "Zn": {"neighbours_Å": "4 Cu at 2.50, 4 Cu at 2.55, 4 Cu at 2.63", "off_its_site_Å": 0.09, "Bader_charge": 0.32}, "H": {"neighbours_Å": "1 Cu at 1.71, 4 Cu at 1.83", "Bader_charge": -0.29}}}, {"distance_Å": 3.1, "binding_energy_eV": {"r²SCAN": 0.006, "PBEsol": 0.006, "RPBE": 0.005}, "of_which_the_corrections_eV": {"for_images": 0.002, "to_the_densest_mesh": 0.009}, "r²SCAN": {"shared_neighbours": 3, "change_in_relaxation_volume_Å³": -0.1, "host's_largest_move_Å": 0.05, "Zn": {"neighbours_Å": "9 Cu at 2.54, 3 Cu at 2.56", "off_its_site_Å": 0.01, "Bader_charge": 0.27}, "H": {"neighbours_Å": "6 Cu at 1.83", "Bader_charge": -0.28}}}, {"distance_Å": 3.99, "binding_energy_eV": {"r²SCAN": -0.001, "PBEsol": -0.001, "RPBE": -0.001}, "of_which_the_corrections_eV": {"for_images": 0.002, "to_the_densest_mesh": 0.007}, "r²SCAN": {"shared_neighbours": 1, "change_in_relaxation_volume_Å³": -0.1, "host's_largest_move_Å": 0.04, "Zn": {"neighbours_Å": "1 Cu at 2.52, 8 Cu at 2.54, 3 Cu at 2.55", "off_its_site_Å": 0.01, "Bader_charge": 0.28}, "H": {"neighbours_Å": "2 Cu at 1.82, 4 Cu at 1.83", "Bader_charge": -0.28}}}], "greatest_binding_energy_of_these_eV": {"r²SCAN": 0.006, "PBEsol": 0.006, "RPBE": 0.005}, "the_methods'_agreement": {"the_closest_form": "repels in r²SCAN, PBEsol and RPBE", "each_method's_lowest_form": "is within 0.02 eV of no binding in r²SCAN, PBEsol and RPBE", "methods_that_prefer_another_form_than_r²SCAN's_by_over_0.02_eV": "none"}, "atoms_near_r²SCAN's_lowest_pair_Å": "Zn 0.00 0.00 0.00; H 1.79 -1.79 1.79; Cu 1.81 0.04 1.81; Cu 1.81 -1.81 -0.04; Cu -0.04 -1.81 1.81; Cu 1.80 -3.62 1.80; Cu 1.80 -1.80 3.62; Cu 3.62 -1.80 1.80; Cu -1.79 1.79 0.00; Cu -1.79 0.00 -1.79; Cu 0.00 1.79 -1.79; Cu 1.81 1.79 0.00; Cu -1.79 0.00 1.81; Cu 0.00 1.79 1.81; Cu 1.81 0.00 -1.79; Cu -1.79 -1.81 0.00; Cu 0.00 -1.81 -1.79; Cu 0.00 0.00 3.59; Cu 3.59 0.00 0.00; Cu 0.00 -3.59 0.00; Cu 3.59 0.00 3.59; Cu 0.00 -3.59 3.59; Cu 3.59 -3.59 0.00; Cu 3.59 -3.59 3.59", "run_times": ["a reference's energy against its size, by r²SCAN in VASP (1 atoms): 138 s on 32 vCPUs (AMD EPYC).", "a reference's energy against its size, by PBEsol in VASP (1 atoms): 50 s on 32 vCPUs (AMD EPYC).", "a reference's energy against its size, by RPBE in VASP (1 atoms): 55 s on 32 vCPUs (AMD EPYC).", "a relaxation by r²SCAN at the quick settings, in VASP, 11 runs (108 to 109 atoms): 539 to 3,017 s each on 32 vCPUs (AMD EPYC, Intel Xeon).", "the strained host, for its stiffness, by r²SCAN in VASP, 6 runs (1 atoms): 391 to 592 s each on 32 vCPUs (AMD EPYC).", "tests of the perfect cell for a distortion and a moment, by r²SCAN in VASP (108 atoms): 4,659 s on 32 vCPUs (AMD EPYC).", "a single point by r²SCAN at the final settings, and on a denser mesh with its density held, in VASP, 7 runs (108 to 109 atoms): 1,331 to 8,395 s each on 32 vCPUs (AMD EPYC, Intel Xeon).", "a search with the learned potential PET-MAD, 6 runs: 44 to 166 s each on 8 vCPUs (AMD EPYC, Intel Xeon).", "a single point by PBEsol at the final settings, in VASP, 6 runs (108 to 109 atoms): 366 to 1,774 s each on 32 vCPUs (AMD EPYC, Intel Xeon).", "a single point by RPBE at the final settings, in VASP, 6 runs (108 to 109 atoms): 449 to 2,575 s each on 32 vCPUs (AMD EPYC)."]}